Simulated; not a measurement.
{"formula": "Mg4Ta3NbN8", "space_group": "R-3m", "property": "plasma frequency and Fermi velocity", "method": {"name": "r²SCAN", "program": "The DFT code and BoltzTraP2 26.3.1", "known_error": "In our tests on 28 metals, its plasma frequencies missed the measured ones by 13% in the median and were mostly too high, most of all in the magnets Fe and FeSn, at 1.7 and 2.6 times the measured."}, "notes": ["BoltzTraP2 interpolated the bands from 7106 irreducible k-points. The sums over the Fermi surface are at 300 K, without spin–orbit coupling. The plasma frequency is Drude's, unscreened. All electrons are taken to have one mean free path λ, which isn't calculated. Correlations that make electrons heavier are left out."], "values": {"plasma_frequency_eV": 5.16, "rms_fermi_velocity_1e5_m_per_s": 6.31, "resistivity_times_mean_free_path_1e-16_ohm_m2": 12.1, "lowest_plasma_frequency_eV": 2.63, "highest_plasma_frequency_eV": 6.05, "resistivity_times_mean_free_path_along_best_axis_1e-16_ohm_m2": 8.91, "resistivity_times_mean_free_path_along_worst_axis_1e-16_ohm_m2": 43.5}, "structure": {"cell": {"a": 6.095, "c": 15.497}, "sites": [["Mg", "3a", 0, 0, 0], ["Mg", "9e", 0.5, 0, 0], ["Ta", "9d", 0.5, 0, 0.5], ["Nb", "3b", 0, 0, 0.5], ["N", "6c", 0, 0, 0.2472], ["N", "18h", 0.1648, 0.8352, 0.0853]], "relaxed_in": "r²SCAN", "starting_structure": "a calculated one from the Alexandria database"}, "ground_state": {"method": "r²SCAN", "program": "dft", "energy_above_hull_meV_per_atom": 99, "magnetic_order": "none"}, "notes_on_the_results": {"notes": ["The plasma frequency is 6.05 eV in the ab plane and 2.63 along c, with a root mean square of 5.16. On their own k-mesh, these sums have 0.27 states per eV and atom at the Fermi level.", "The resistivity times λ is 8.91 × 10⁻¹⁶ Ω m² in the ab plane and 43.5 along c, with a harmonic mean of 12.1."]}, "run_times": {"this_property": ["r²SCAN single point with band energies, 15 runs (16 atoms, 320 k-points): from 7 s (bands at 55 k-points) to 39 s (bands at 1,777 k-points) on 16 vCPUs, summing to 5.4 min.", "BoltzTraP2, band interpolation and Boltzmann transport, 5 runs (16 atoms, 5 bands): from 4 s (55 irreducible k-points) to 53 s (2,496 irreducible k-points) on 4 vCPUs (AMD EPYC), summing to 77 s.", "BoltzTraP2, band interpolation and Boltzmann transport (16 atoms, 5 bands, 7,106 irreducible k-points): 3.2 min on 32 vCPUs (AMD EPYC).", "Together these used 3.2 vCPU-hours."]}}